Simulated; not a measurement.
{"formula": "LaRu2P2", "space_group": "I4/mmm", "property": "electron–phonon coupling and superconductivity", "method": {"name": "Harmonic phonons and their coupling to the electrons by linear response in r²SCAN, without spin–orbit coupling, and then the isotropic Eliashberg equations, with an assumed μ* of 0.13, the conventional value (arXiv:cond-mat/9604124), which we take at the phonons' root mean square energy", "program": "dft", "known_error": "In our tests on 39 superconductors it gave 0.3 to 5.5 times the measured transition temperature, and typically 1.3 times, on 20 its λ was typically 1.5 times the value inferred from experiment, and a few metals that hardly superconduct, or don't, got transitions of up to 12 K."}, "notes": ["The mesh of phonons stands for a supercell 11 Å wide. The electrons' smearing of 0.4 eV, with which the phonons were calculated, can hide a weak charge-density wave. For the sums over the Fermi surface, the phonons and their coupling were interpolated onto a much denser mesh.", "Our own script gets the gap at 0 K, which is Δ and not 2Δ, from the isotropic transition by Mitrović's fit, the coherence length from that gap, and the penetration depth from λ and the plasma energy, as means over directions for a crystal without defects."], "caution": "Some of these results are doubtful; see the notes after them.", "values": {"electron_phonon_coupling_lambda": 0.67, "lambda_by_the_element_that_moves": {"La": 0.19, "Ru": 0.32, "P": 0.16}, "three_lowest_branches_share_of_lambda_percent": 53, "most_strongly_coupled_share_of_the_zone_that_gives_half_of_lambda_percent": 41, "superconducting_temperature_K": 3.2, "superconducting_temperature_at_other_mu_star_K": {"0.10": 4.5, "0.16": 2.2}, "superconducting_temperature_anisotropic_K": 4.0, "superconducting_temperature_by_mcmillans_formula_K": 3.7, "superconducting_temperature_by_allen_and_dynes_formula_K": 3.9, "superconducting_gap_meV": 0.5, "gap_spread_percent": 89, "london_penetration_depth_nm": 58, "coherence_length_nm": 120, "sommerfeld_coefficient_with_phonon_enhancement_mJ_per_K2_per_mol_of_formula_units": 11, "states_of_both_spins_at_fermi_level_per_eV_per_atom": 0.55, "plasma_energy_eV": 4.4, "root_mean_square_fermi_speed_1e6_m_per_s": 0.49, "coupling_weighted_logarithmic_mean_phonon_energy_meV": 14, "coupling_weighted_root_mean_square_phonon_energy_meV": 21, "lambda_times_mean_square_phonon_energy_meV2": 310, "phonon_energy_below_which_half_of_lambda_lies_meV": 11, "highest_phonon_energy_meV": 50}, "measured": ["The measured superconducting critical temperature is 4.1 K, by magnetisation measurements, on single crystals (Drachuck et al., arXiv:1706.04123, 2017).", "The measured Sommerfeld coefficient is 11.5 mJ/K² per mole of formula units, by heat capacity, on single crystals (Moll et al., arXiv:1410.7741, 2014).", "A measured coefficient includes the enhancement of the electrons' mass by phonons and by spin fluctuations.", "Measured: Sommerfeld coefficient 2.3 mJ/(K² mol of atoms) (by heat capacity, on single crystals).", "Measured: superconducting temperature 4.4 K (single crystal, onset, electrical resistivity)."], "structure": {"cell": {"a": 4.027, "c": 10.958}, "sites": [["La", "2a", 0, 0, 0], ["Ru", "4d", 0, 0.5, 0.25], ["P", "4e", 0, 0, 0.3547]], "relaxed_in": "r²SCAN", "starting_structure": "a calculated one from the Materials Project"}, "ground_state": {"method": "r²SCAN", "program": "dft", "energy_above_hull_meV_per_atom": 0, "magnetic_order": "none"}, "notes_on_the_results": {"notes": ["The anisotropic transition temperature is from equations that let the gap vary over the Fermi surface, and follow the density of states away from the Fermi level. At a quarter of that temperature, the middle 90% of the states at the Fermi level have gaps of 0.36 to 0.86 meV, a spread of 89% of their mean.", "With an eighth of the points on the mesh for the Fermi surface, λ comes out within 1%, and the transition within 0.1 K. The full mesh's density of states is within 3% of the converged one. The phonons' own mesh wasn't refined. At q = (0.5, 0, 0.5) in the reciprocal axes of the cell that is given, where a distortion would double the primitive cell, the phonons are merely interpolated, so an instability there could be missed."]}, "run_times": {"this_property": ["r²SCAN single point, 2 runs (5 atoms): 4 s (128 k-points) and 7 s (972 k-points) on 4 vCPUs (Intel Xeon).", "r²SCAN relaxation (5 atoms, 512 k-points, 5 steps): 9 s on 4 vCPUs (Intel Xeon).", "r²SCAN DFPT electron–phonon coupling with its ground state, Boltzmann resistivity and Eliashberg equations (5 atoms, 432 k-points, 16-point q-mesh, 8,192-point fine k- and q-mesh): 28 min on 16 vCPUs (AMD EPYC).", "Together these used 7.5 vCPU-hours."]}}